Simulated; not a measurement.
{"formula": "BaNiPdGe2", "space_group": "I-4m2", "property": "optical response and colour of a metal", "method": {"name": "r²SCAN", "program": "dft", "known_error": "In our tests on 21 metals, its reflectance near 633 nm missed the measured one by 4 percentage points in the median, but by 19 to 28 in copper, TiN and AuAl₂, and in an earlier test by 38 in VN."}, "notes": ["The spectrum is that of independent particles, without local fields or spin–orbit coupling. The free electrons' damping isn't calculated, but taken as 0.1 eV. The transitions between bands are smeared by 0.1 eV, and their lifetimes, which would smooth peaks and dips, are left out.", "A reflectance is a flat surface's at normal incidence, and the colour is that of its mirror reflection in daylight. They and ε are means over polarisations. The film is free-standing and has that mean ε, and the sunlight is AM1.5G. The sphere is far smaller than the wavelength, and a value for a range is a mean over photon energy.", "The lowest plasmon is taken as the first energy at which ε₁ rises through zero with an ε₂ under 2, or under 5 if that zero is sharp. The strongest peak of energy loss can lie far higher. Over 8 eV ε₁ often grazes zero, so the plasmon can be many eV wide, and another zero could have counted. Its energy hasn't been tested against measurement."], "structure": {"cell": {"a": 4.321, "c": 11.483}, "sites": [["Ba", "2a", 0, 0, 0], ["Ni", "2c", 0, 0.5, 0.25], ["Pd", "2d", 0, 0.5, 0.75], ["Ge", "4e", 0, 0, 0.3463]], "relaxed_in": "r²SCAN", "starting_structure": "a calculated one from the Alexandria database"}, "values": {"unscreened_plasma_energy_of_free_electrons_eV": 4.63, "least_unscreened_plasma_energy_over_polarisations_eV": 3.41, "polarisation_of_plasmon_and_onset": "across c", "lowest_plasmon_eV": 11.91, "interband_onset_eV": null, "reflectance_percent": {"450 nm": 42, "550 nm": 40, "633 nm": 54, "650 nm": 57}, "permittivity_at_633_nm": {"ε1": -4.7, "ε2": 9.6}, "interband_ε2": {"0.5 eV": 16, "0.75 eV": 11, "1 eV": 15, "1.25 eV": 22, "1.5 eV": 26, "2 eV": 9.0, "3 eV": 8.4, "5 eV": 6.6}, "plasmonic_quality_−ε1/ε2_at_633_nm": 0.49, "colour_CIELAB": {"L*": 72, "a*": 9, "b*": 2, "C*": 9}, "sunlight_absorbed_by_an_opaque_piece_percent": 45, "daylight_through_a_10_nm_film_percent": 43, "width_of_hyperbolic_range_eV": 0.0, "absorption_of_a_small_sphere_in_water_um2_per_um3": {"400 to 700 nm": 26, "700 to 1350 nm": 6.6}, "mean_interband_ε2_from_800_to_2500_nm": 18}, "ground_state": {"method": "r²SCAN", "program": "dft", "energy_above_hull_meV_per_atom": 63, "magnetic_order": "none"}, "notes_on_the_results": {"notes": ["The free electrons' plasma energy is 4.63 eV (5.1 across c and 3.4 along c). The plasmon is given for light polarised across c, where the crystal conducts best. That polarisation's ε₁ first rises through zero at 1.17 eV, but with an ε₂ of 16 that is too damped to count as a plasmon. The lowest zero that is sharp, or has little loss, is the plasmon at 11.91 eV.", "Up to 8 eV, the mean ε₂ of the transitions between bands has local peaks of 29 at 1.4 eV and 6.7 at 4.9 eV. For light polarised across c, the ε₂ of the transitions between bands is already over 1 at 0.3 eV, the lowest energy that is looked at, so no onset is given. A clear window, in which it stays under 1 just above the plasmon, is looked for only where the plasmon lies under 5 eV.", "At 633 nm, depending on the polarisation, it reflects 56% across c and 52% along c, a contrast of 4 points.", "Between 0.5 and 5 eV, a small sphere of it in water absorbs with its most prominent peak at 2.16 eV, where its cross-section for each volume is 27 μm² per μm³ and ε is −2.0 + 6.5i for the polarisation that absorbs most. By 5 eV that cross-section has risen further, to 57. The sphere's plasmon needs ε₁ near −3.5 and a small ε₂.", "From 2.41 eV to 3.43 eV, ε₁ is negative for one polarisation and positive for another, and that is the widest of several such stretches. But to count as hyperbolic it has to be larger in size than ε₂ in both, and no such range is 0.05 eV wide. Within that stretch it comes nearest at 2.88 eV, where ε is −2.5 + 8.4i across c and 4.5 + 8.5i along c."]}, "run_times": {"this_property": ["r²SCAN single point with independent-particle optics (5 atoms, 576 k-points, 86 bands, k·p interpolation between the k-points): 47 s on 4 vCPUs (AMD EPYC)."]}}